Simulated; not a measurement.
{"formula": "CrRe2O8", "space_group": "C2/m", "property": "orbital make-up of the electronic states", "method": {"name": "r²SCAN+U+rVV10 (U = 1 eV on Cr), with Löwdin's projections of the states", "program": "our DFT code", "known_error": "In our tests on eleven compounds of Cr to Ni, VASP's U, which acts on other orbitals than our DFT code's, gave the d states 1 to 9 points more of the valence edge, in one made the lowest empty state another band's, and moved the d states' centre up by up to 0.4 eV and the anion's p down by up to 0.6 in the five where those were compared, while another choice of orbitals often changes a share by 10 to 60% of itself."}, "notes": ["Our DFT code projects the states on free atoms' orbitals, made orthogonal by Löwdin's method, and our own script averages over energy, so counts and shares are approximate.", "A shell's centre is the mean energy of the middle 80% of its filled states, over all its element's atoms, and its marks are the means around their 10% and 90% points. Its count includes its share of the bonds, so a formally empty shell has one too.", "What a shell has below the lowest energy that is counted, as in the 2s bands of N, O and F, is left out, so its count can be short.", "Energies are from the valence-band top, and states are counted down to −12 eV. A shell may have gaps between its marks, so its centre is a mean and needn't be a level. Weight in a distant band can pull a mark far out, and the centre too.", "The U lowers the filled states of the shell that it acts on and raises the empty ones, so these figures depend on its size.", "The shares of the highest filled and the lowest empty state are means over any states that are degenerate with them. Those within 0.3 eV can differ, since a flatter band nearby can outweigh that state.", "The rest of the states lies in shells that aren't named, such as most elements' outer s, or in no orbital, as between the atoms. Most metals' empty p shells aren't projected on, so their neighbours' counts and shares take in part of that weight.", "These states are calculated without spin–orbit coupling, which would split Re 5d.", "The remaining notes are on the crystal's structure and ground state.", "In our tests on oxides, the gap in r²SCAN with a U missed measured ones by 0.5 eV on average, and was about as often too wide as too narrow.", "r²SCAN+U+rVV10 can choose the wrong magnetic order, or give one to a crystal that really has none.", "With a U, an order of the d orbitals can distort a crystal far more than it really does."], "caution": "The crystal's structure or ground state is in some doubt; see the notes after the results.", "structure": {"cell": {"a": 9.564, "b": 5.822, "c": 5.292, "beta": 92.17}, "sites": [["Cr", "2a", 0, 0, 0], ["Re", "4i", 0.3411, 0, 0.3117], ["O", "4i", 0.1598, 0, 0.2956], ["O", "4i", 0.3842, 0, 0.6313], ["O", "8j", 0.1091, 0.2435, 0.8316]], "relaxed_in": "r²SCAN+U+rVV10 (U = 1 eV on Cr)", "starting_structure": "a calculated one, made by putting other elements into a structure from the Materials Project or the Crystallography Open Database and relaxing it with the learned potential PET-OMat"}, "values": {"filled_shells": {"Cr 3d": {"electrons_per_atom": 4.2, "centre_eV": -2.96, "lower_mark_eV": -7.3, "upper_mark_eV": -0.7}, "Re 5d": {"electrons_per_atom": 3.9, "centre_eV": -7.61, "lower_mark_eV": -8.5, "upper_mark_eV": -5.3}, "O 2p": {"electrons_per_atom": 4.7, "centre_eV": -5.58, "lower_mark_eV": -8.2, "upper_mark_eV": -3.7}}, "shares_within_0.3_eV_of_the_valence_band_top_percent": {"Cr 3d": 51, "Re 5d": 21, "O 2p": 19, "the rest": 9}, "shares_within_0.3_eV_of_the_conduction_band_bottom_percent": {"Re 5d": 48, "O 2p": 36, "Cr 3d": 11, "the rest": 5}, "shares_of_the_highest_filled_state_percent": {"Cr 3d": 53, "O 2p": 19, "Re 5d": 18, "the rest": 9}, "shares_of_the_lowest_empty_state_percent": {"Re 5d": 50, "O 2p": 34, "Cr 3d": 10, "the rest": 6}}, "ground_state": {"method": "r²SCAN+U+rVV10", "program": "our DFT code", "energy_above_hull_meV_per_atom": 70, "magnetic_order": "antiferromagnetic"}, "notes_on_the_results": {"notes": ["The remaining notes are on the crystal's structure and ground state.", "The crystal's relaxation began in space group P-3m1 with 11 atoms in the primitive cell, and didn't keep that symmetry.", "The electrons with a U may settle in several states, and this is the lowest that a search found in this cell."]}, "run_times": {"this_property": ["Our DFT code, r²SCAN+U+rVV10 single point with density of states (22 atoms, 6×6×6 k-mesh, 11×11×11 k-mesh for the density of states, spin-polarised): 6.6 min on 16 vCPUs (Intel Xeon)."]}}